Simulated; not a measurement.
{"formula": "LaNi2Pt", "space_group": "R-3m", "property": "magnetic ground state among collinear orders", "method": {"name": "r²SCAN", "program": "dft", "known_error": "On metals of V to Ni other than oxides and halides in our tests, it told rightly whether a magnet has a net moment or is an antiferromagnet in 82 of 96, made strong magnets' net moments 14% too large on average, and gave moments to 13 of 22 that have no magnetic order. Its competing phases and elements may have used any of our builds. Put on one zero, their energies agreed within 0.13 meV per atom in nine of ten, but about one magnetic run in fifty ended in another state."}, "notes": ["The values leave out spin–orbit coupling."], "caution": "Some of these results are doubtful; see the notes after them.", "values": {"magnetic_order": "none", "kind_of_order_is_decided_in_this_method": true, "net_moment_μB_per_formula_unit": 0.0, "list_of_orders": [{"order": "parallel spins", "energy_meV_per_magnetic_atom": -1.1}, {"order": "no moments", "energy_meV_per_magnetic_atom": 0}]}, "structure": {"cell": {"a": 4.298, "c": 13.938}, "sites": [["La", "3a", 0, 0, 0], ["Ni", "6c", 0, 0, 0.1865], ["Pt", "3b", 0, 0, 0.5]], "relaxed_in": "r²SCAN", "starting_structure": "a calculated one from the Alexandria database"}, "ground_state": {"method": "r²SCAN", "program": "dft", "energy_above_hull_meV_per_atom": 97}, "notes_on_the_results": {"notes": ["By their coarse meshes of k-points, the list's energies can be several meV off.", "This is the lowest state found from eight collinear starts. The list's distances and energies, per Ni, are from rougher runs with fewer k-points, on the structure relaxed from parallel spins. The differences below zero are too small for those runs to tell, and the lowest had no final run."]}}